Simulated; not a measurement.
{"material": "amorphous Sb₂₀Se₈₀", "family": "infrared chalcogenide glasses", "design": {"base": "Se", "second": "Sb", "second_percent": 20, "third": null, "third_percent": 0, "fourth": null, "fourth_percent": 0}, "nominal_atomic_percent": {"Sb": 20.0, "Se": 80.0}, "method": "One cell of this glass, which learned potentials quenched from the melt and DFT then relaxed. One cell's values scatter about the glass's. The melts were cooled under a load, which was chosen to bring six trial glasses near their measured densities. So fast a quench leaves more disorder than a real glass has, and the composition may really crystallise or unmix. VASP then calculated the cells in r²SCAN+rVV10 at one k-point, without spin. A cell counts as relaxed if no force is over 0.15 eV/Å. A learned potential proposes how the ions follow a strain or a field, and directions in which it slides are pinned. That can leave one cell's modulus a fifth too high. The moduli are Voigt's averages, an upper bound. Neighbours are counted within 0.4 Å of the sum of their covalent radii but not across four-membered rings, and their means are over the atoms. The mean bond length averages each kind of bond's median. The formation energy is from the elements' crystals and molecules, whose runs had their own cutoff and k-meshes, with no correction. The electrons' responses are plain r²SCAN's. The spectrum is of independent electrons on a finer mesh, with the empty bands raised by HSE06's shift. Tauc's line is fitted where α is 100,000 to 400,000 per cm. The index is at 1550 nm, from that spectrum alone. The index leaves out the defects' absorption, below the Tauc gap or under 0.25 eV in r²SCAN. A nearly gapless cell's index can be a fifth from the others'.", "check_against_measurements": {"summary": "Against measurements on chalcogenide films and glasses, this method's mean error, and its root-mean-square error in a change, were: density 3% low and 4% (32 cases, and 1 with no value); Young's modulus 14% low and 20% (32 cases); index 7% high and 11% (18 cases); dielectric constant κ 4% high and 24% (8 cases, and 2 with no value); Tauc gap 22% low and 29% (27 cases). Over amorphous materials of all sorts, they were 1% high and 2% for 50 bond lengths, and 1% high and 13% for 53 coordination numbers. Between like materials the Tauc gap did no better than predicting no change. There were too few cases to judge dielectric constant κ. No formation energy or thermal conductivity was compared.", "properties": {"density": {"bar": "met", "least_change_taken_as_resolved": "10%"}, "Young's modulus": {"bar": "missed, with an error in a change of 20%, against a bar of 13% and 44% for predicting no change", "least_change_taken_as_resolved": "22%"}, "refractive index": {"bar": "missed, with an error in a change of 11%, against a bar of 3.5% and 22% for predicting no change", "least_change_taken_as_resolved": "13%"}, "mean bond length": {"bar": "missed, with an error in a change of 2.7% among films, against a bar of 2% and 22% for predicting no change", "least_change_taken_as_resolved": "4%"}, "mean coordination number": {"bar": "missed, with an error in a change of 13% (15% among films), against a bar of 10% and 69% for predicting no change", "least_change_taken_as_resolved": "17%"}}, "failed": {"Tauc gap, between like materials": "an error in a change of 29%, against a bar of 9% and 24% for predicting no change"}}, "atoms_in_the_cell": {"Sb": 20, "Se": 80}, "density_g_per_cm3": 4.792, "youngs_modulus_gpa": 18.311, "mean_bond_length_angstrom": 2.523, "formation_energy_ev_per_atom": -0.031, "bulk_modulus_gpa": 13.656, "shear_modulus_gpa": 7.172, "failures": [], "structure_from_the_learned_potential": {"cubic_cell_side_angstrom": 14.347, "positions_angstrom": {"Sb": [[12.537, 2.855, 3.723], [13.584, 7.418, 0.501], [10.167, 4.867, 6.534], [11.034, 4.524, 0.487], [10.641, 5.025, 10.95], [6.128, 11.698, 10.992], [9.198, 7.913, 8.748], [7.129, 3.302, 13.938], [3.72, 5.199, 2.151], [8.964, 14.101, 7.998], [12.143, 9.895, 3.344], [12.207, 6.457, 3.778], [13.112, 7.364, 9.113], [0.749, 7.606, 5.231], [7.502, 13.077, 14.285], [13.054, 1.353, 7.03], [0.609, 13.387, 1.995], [1.982, 11.248, 6.846], [3.601, 7.519, 7.796], [4.002, 4.842, 12.274]], "Se": [[8.591, 5.261, 9.177], [13.15, 11.74, 5.044], [2.411, 13.876, 10.065], [1.78, 2.853, 9.663], [1.262, 2.767, 7.413], [10.821, 14.232, 5.956], [12.591, 4.831, 9.153], [4.789, 7.524, 2.852], [11.86, 11.59, 1.393], [2.671, 0.644, 1.898], [7.518, 9.068, 13.174], [4.406, 0.998, 8.183], [4.007, 8.925, 11.853], [13.899, 10.117, 6.587], [14.063, 5.325, 2.364], [13.906, 13.381, 7.87], [11.555, 0.757, 10.447], [10.137, 4.885, 3.764], [1.748, 11.897, 3.826], [5.086, 3.45, 3.69], [12.698, 5.311, 13.041], [6.135, 2.547, 7.821], [6.025, 3.373, 11.589], [3.006, 9.045, 5.633], [10.75, 7.661, 10.915], [9.881, 1.866, 9.173], [7.476, 1.24, 6.429], [14.151, 1.003, 4.736], [5.231, 7.242, 10.77], [2.111, 10.037, 9.182], [4.287, 5.673, 6.059], [7.953, 7.553, 4.752], [10.667, 13.005, 11.16], [3.892, 8.471, 14.159], [10.448, 13.18, 2.437], [5.665, 5.382, 0.223], [0.893, 6.549, 7.614], [3.451, 4.519, 9.567], [10.539, 2.071, 13.836], [1.393, 11.877, 0.029], [12.246, 0.942, 0.592], [2.866, 2.565, 13.046], [8.152, 0.549, 12.164], [9.212, 11.884, 4.011], [11.707, 11.22, 9.969], [7.045, 6.918, 2.635], [12.698, 9.385, 13.223], [14.011, 0.525, 13.392], [5.222, 13.158, 4.503], [10.279, 1.916, 4.825], [13.879, 12.519, 13.091], [13.048, 4.41, 5.74], [0.099, 9.182, 2.455], [7.574, 7.482, 11.451], [10.298, 10.606, 8.246], [8.908, 5.284, 13.577], [0.067, 14.247, 9.992], [1.014, 3.372, 14.194], [10.925, 7.381, 6.788], [2.168, 6.891, 0.035], [6.437, 9.927, 5.85], [11.116, 7.513, 1.472], [0.446, 7.108, 11.133], [8.426, 10.964, 12.084], [1.49, 2.624, 2.117], [0.235, 9.324, 11.846], [6.869, 14.15, 10.338], [6.019, 8.878, 7.879], [4.015, 11.744, 3.068], [7.721, 1.133, 2.839], [5.242, 11.982, 6.523], [2.323, 5.402, 4.721], [2.918, 1.145, 6.453], [2.744, 11.714, 10.812], [7.303, 3.449, 2.952], [8.416, 10.146, 2.667], [6.597, 10.89, 1.418], [6.048, 0.487, 1.307], [7.605, 5.782, 6.218], [5.172, 12.531, 13.232]]}}, "structure_relaxed_by_dft": {"cubic_cell_side_angstrom": 14.475, "positions_angstrom": {"Sb": [[13.008, 2.604, 3.536], [13.567, 7.46, 0.623], [9.926, 5.17, 7.114], [11.159, 4.511, 0.51], [10.737, 5.122, 10.971], [6.189, 11.961, 11.256], [9.316, 8.47, 9.159], [7.078, 3.021, 13.887], [4.025, 5.255, 2.226], [8.945, 0.205, 7.761], [11.987, 9.924, 3.292], [12.473, 6.226, 4.085], [13.229, 7.526, 9.141], [0.703, 7.896, 5.119], [7.614, 13.046, 0.156], [12.992, 1.046, 7.041], [0.725, 13.493, 1.953], [2.073, 11.34, 6.799], [3.519, 7.672, 7.791], [3.882, 4.739, 12.411]], "Se": [[8.581, 5.361, 9.35], [13.284, 11.69, 4.951], [2.447, 13.897, 9.864], [1.805, 2.823, 9.586], [1.367, 2.694, 7.341], [10.838, 14.376, 5.977], [12.599, 4.995, 9.072], [5.015, 7.587, 2.946], [11.968, 11.734, 1.429], [2.77, 0.69, 1.946], [7.439, 9.079, 13.308], [4.636, 1.061, 8.09], [3.953, 9.117, 12.098], [14.027, 10.053, 6.48], [14.178, 5.459, 2.286], [13.893, 13.242, 7.915], [11.662, 0.705, 10.518], [10.285, 4.807, 3.829], [1.86, 11.947, 3.742], [5.352, 3.535, 3.669], [12.791, 5.48, 13.211], [6.181, 2.838, 8.069], [5.992, 3.504, 11.575], [3.083, 9.152, 5.602], [10.893, 7.735, 11.15], [10.013, 1.943, 9.383], [7.772, 2.175, 6.471], [14.141, 0.622, 4.745], [4.997, 7.399, 10.942], [1.997, 10.121, 9.153], [4.28, 5.715, 6.154], [8.098, 7.615, 4.85], [10.698, 13.23, 11.516], [3.574, 8.458, 14.343], [10.392, 13.327, 2.318], [5.653, 5.327, 0.155], [0.713, 6.699, 7.467], [3.278, 4.686, 9.664], [10.774, 2.079, 13.923], [1.485, 12.005, 14.425], [12.39, 0.78, 0.49], [2.724, 2.434, 13.094], [8.257, 0.719, 12.452], [9.35, 12.13, 4.073], [11.875, 11.431, 10.537], [7.291, 7.089, 2.697], [12.943, 9.379, 13.357], [14.17, 0.468, 13.399], [5.303, 13.203, 4.479], [10.625, 2.523, 4.718], [14.054, 12.589, 13.165], [13.715, 4.281, 5.427], [14.365, 9.317, 2.422], [7.345, 7.38, 11.77], [10.731, 10.76, 8.624], [8.936, 4.973, 13.664], [0.116, 14.201, 9.965], [0.97, 3.333, 14.324], [10.705, 7.698, 7.049], [1.855, 6.904, 14.335], [6.462, 10.058, 6.008], [11.146, 7.527, 1.597], [0.49, 7.131, 11.082], [8.458, 10.892, 12.137], [1.62, 2.691, 2.137], [0.32, 9.296, 11.984], [6.924, 14.402, 10.674], [5.946, 8.932, 7.97], [4.147, 11.76, 3.031], [7.965, 1.165, 2.968], [5.17, 12.085, 6.563], [2.461, 5.323, 4.776], [3.136, 1.216, 6.355], [2.751, 11.766, 10.736], [7.521, 3.465, 2.728], [8.588, 10.229, 2.935], [6.776, 10.87, 1.583], [6.232, 0.282, 1.616], [7.506, 5.756, 6.151], [5.25, 12.604, 13.581]]}}, "run_times": ["melt and quench on a learned NEP in LAMMPS, and an anneal on PET-MAD-S 1.6, 6 runs (100 atoms): 1,118 to 1,157 s each on 4 vCPUs (AMD EPYC).", "r²SCAN+rVV10 relaxation in VASP, 6 runs (100 atoms): 1,030 to 1,929 s each on 16 vCPUs (AMD EPYC, Intel Xeon).", "r²SCAN response to a field in VASP, 3 runs (100 atoms): 2,353 to 4,816 s each on 16 vCPUs (AMD EPYC).", "r²SCAN+rVV10 force constants in VASP, 3 runs (100 atoms): 461 to 782 s each on 16 vCPUs (AMD EPYC, Intel Xeon).", "r²SCAN+rVV10 elastic constants in VASP, 5 runs (100 atoms): 783 to 1,326 s each on 16 vCPUs (AMD EPYC, Intel Xeon).", "HSE06 levels in VASP, 4 runs (100 atoms): 154 to 1,240 s each on 16 vCPUs (AMD EPYC).", "r²SCAN optical spectrum in VASP, 4 runs (100 atoms): 406 to 782 s each on 16 vCPUs (AMD EPYC, Intel Xeon).", "r²SCAN response to a field in VASP, with no result: 93 s on 16 vCPUs (AMD EPYC).", "r²SCAN+rVV10 elastic constants in VASP, with no result: 1,143 s on 16 vCPUs (AMD EPYC)."]}